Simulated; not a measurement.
{"formula": "(NH4)2ReBr6", "space_group": "Fm-3m", "property": "effective masses", "method": {"name": "r²SCAN+rVV10 without spin–orbit coupling or phonons, as the bare bands' conductivity masses, averaged over each edge's carriers at 300 K", "program": "The DFT code and BoltzTraP2 26.3.1", "known_error": "We have no test on magnets or on crystals of molecules, whose masses depend strongly on the functional, and whose real carriers often hop as small polarons."}, "notes": ["The distance to the next band is the least at one k-point, among the states within 0.1 eV of the edge.", "The masses are averaged over magnetic domains.", "Spin–orbit coupling on its heavy atoms can change the masses markedly.", "The moments are held in their order, which a real crystal may have lost at 300 K. Another order, even of nearly the same energy, can halve or double a heavy mass.", "The remaining notes are on the crystal's structure and ground state.", "Without a U, the gap in r²SCAN+rVV10 of a compound with moments on an open d shell can be several times too narrow.", "The magnetic orders were compared without spin–orbit coupling, which is strong on Re, and can change which is lowest.", "r²SCAN+rVV10 can choose the wrong magnetic order, or give one to a crystal that really has none."], "caution": "The crystal's structure or ground state is in some doubt; see the notes after the results.", "values": {"electron_mass_mₑ": 1.4, "electron_density_of_states_mass_mₑ": 2.2, "effective_density_of_conduction_states_at_300_K_per_cm3": 8.3e+19, "distance_to_the_next_conduction_band_of_its_spin_eV": 0.2, "hole_mass_mₑ": 1.8, "hole_density_of_states_mass_mₑ": 2.8, "effective_density_of_valence_states_at_300_K_per_cm3": 1.2e+20, "distance_to_the_next_valence_band_of_its_spin_eV": 0.18}, "structure": {"cell": {"a": 10.329}, "sites": [["N", "8c", 0.25, 0.25, 0.25], ["H", "32f", 0.3074, 0.3074, 0.3074], ["Re", "4a", 0, 0, 0], ["Br", "24e", 0.2434, 0, 0]], "relaxed_in": "r²SCAN+rVV10", "starting_structure": "a measured one from the Crystallography Open Database"}, "ground_state": {"method": "r²SCAN+rVV10", "program": "dft", "energy_above_hull_meV_per_atom": 0, "magnetic_order": "antiferromagnetic"}, "notes_on_the_results": {"notes": ["The magnetic cell is twice as large as the crystal's primitive cell. That folds the bands, so the next band can be the same one, brought from another wavevector.", "The remaining notes are on the crystal's structure and ground state.", "In its magnetic order, a distortion strains the crystal by up to 0.2%, which is averaged out in the structure that is given."]}, "run_times": {"this_property": ["r²SCAN+rVV10 single point with band energies, 6 runs (34 atoms, 108 k-points, spin-polarised): from 13 s (bands at 1 k-point) to 66 s (bands at 320 k-points) on 16 vCPUs (AMD EPYC), summing to 3.8 min.", "BoltzTraP2, band interpolation and Boltzmann transport (34 atoms, 12 bands, 305 irreducible k-points): 3 s on 4 vCPUs (Intel Xeon).", "Together these used 61 vCPU-minutes."]}}